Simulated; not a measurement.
{"formula": "Rb2NaBiBr6", "space_group": "P2_1/c", "property": "spin–orbit splittings at the band edges", "method": {"name": "r²SCAN with spin–orbit coupling", "program": "dft", "known_error": "In our tests on 11 semiconductors with no atom heavier than tellurium, r²SCAN's split-off energies were typically 5% under the measured ones (in Carrier and Wei, arXiv:cond-mat/0403409), while its gaps are usually too narrow, and its spin splittings have had only one test against measurement (Sakano et al., arXiv:1205.3005)."}, "notes": ["The bands, and so the gap, were made self-consistent with spin–orbit coupling, with no atom moved.", "The crystal has an inversion, which with time reversal keeps every level twofold, so no band's spins are split.", "The remaining notes are on the crystal's structure and ground state.", "Without spin–orbit coupling, the gap in r²SCAN+rVV10 of a compound of Pb, Bi or Po can be far wider than the real one, as it is in PbTe and Bi₂Te₃.", "With spin–orbit coupling a gap in r²SCAN+rVV10 is usually too narrow, so it needn't be nearer the real one than the gap without."], "caution": "The crystal's structure or ground state is in some doubt; see the notes after the results.", "values": {"r²SCAN_gap_without_the_coupling_eV": 3.68, "r²SCAN_gap_with_the_coupling_eV": 2.79, "valence_top_at": "Γ", "conduction_bottom_at": "Γ", "valence_spin_splitting_meV": 0, "valence_spin_splitting_coefficient_α_eV_Å": 0, "conduction_spin_splitting_meV": 0, "conduction_spin_splitting_coefficient_α_eV_Å": 0}, "structure": {"cell": {"a": 7.598, "b": 8.121, "c": 13.428, "beta": 123.96}, "sites": [["Rb", "4e", 0.2207, 0.0811, 0.7501], ["Na", "2a", 0, 0, 0], ["Bi", "2d", 0.5, 0, 0.5], ["Br", "4e", 0.145, 0.19, 0.4554], ["Br", "4e", 0.2726, 0.6986, 0.4579], ["Br", "4e", 0.3408, 0.012, 0.251]], "relaxed_in": "r²SCAN+rVV10", "starting_structure": "a calculated one from the Alexandria database"}, "ground_state": {"method": "r²SCAN+rVV10", "program": "dft", "energy_above_hull_meV_per_atom": 7, "magnetic_order": "none"}, "notes_on_the_results": {"notes": ["Without the coupling, neither edge is a threefold level that lies clear of the other bands, so no split-off energy is given.", "The remaining notes are on the crystal's structure and ground state.", "Learned potentials relaxed some other structures of this formula and put them higher, and DFT didn't calculate them, so one may still be lower."]}, "run_times": {"this_property": ["r²SCAN single point (20 atoms, 18 k-points): 17 s on 4 vCPUs (Intel Xeon).", "r²SCAN single point (20 atoms, 60 k-points): 19 s on 16 vCPUs (Intel Xeon).", "r²SCAN single point with band energies, 2 runs (20 atoms, 18 k-points): 24 s (bands at 21 k-points) and 34 s (bands at 47 k-points) on 16 vCPUs (Intel Xeon).", "r²SCAN+SOC single point with band energies (20 atoms, 18 k-points, with a search for the band edges over many further k-points): 31 s on 16 vCPUs (Intel Xeon).", "Together these used 30 vCPU-minutes."]}}